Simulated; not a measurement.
{"formula": "LaNbO4", "space_group": "I4_1/a", "property": "point defect", "of": {"defect": "Zr on La's site"}, "method": {"name": "HSE06 supercell at one k-point, with the atoms held where r²SCAN left them after a search in PBEsol, and corrected for its size", "program": "VASP 6.6.1, with our DFT code for the band gap and the permittivities, and pydefect 0.10.1 for the correction", "known_error": "Twenty donors' levels were 0.13 eV from measured ones on average, but the eight deeper than 0.1 eV were 0.3 off and the worst 1.2."}, "notes": ["Charges from +1 to −1 were calculated, in a supercell of 60 atoms whose images lie 10.3 Å apart. There, at one mean-value k-point, away from Γ, VASP relaxed eight defect structures with PBEsol, and then, with r²SCAN, the best at each charge that the defect held. A relaxation stops, often at its first step in the second functional, once it is predicted to gain under 4 meV more in the first or 8 meV in the second, and that gain is counted. One that runs out of steps may have up to 50 meV left. The size correction (after Kumagai and Oba) uses a static permittivity of 13.6 to 18.4 by axis.", "In such a compound of Nb, HSE06's gap may be too wide as well as too narrow, and the levels' depths err with it.", "The remaining notes are on the crystal's structure and ground state.", "In a wide-gap oxide of Ti, V, Nb, Ta, Mo or W, the gap in r²SCAN is typically 0 to 15% below the measured edge of absorption, by our tests."], "caution": "Some of these results are doubtful; see the notes after them.", "values": {"host_band_gap_eV": 5.78, "stable_charges": [1, 0], "further_charges_may_be_stable": true, "transition_levels": [{"charges": "+1/0", "above_valence_band_eV": 4.73, "below_conduction_band_eV": 1.05}]}, "structure": {"origin_choice": 2, "cell": {"a": 5.406, "c": 11.625}, "sites": [["La", "4a", 0, 0.25, 0.125], ["Nb", "4b", 0, 0.25, 0.625], ["O", "16f", 0.1609, 0.0067, 0.7109]], "relaxed_in": "r²SCAN", "starting_structure": "a calculated one from the Materials Project"}, "ground_state": {"method": "r²SCAN", "program": "our DFT code", "energy_above_hull_meV_per_atom": 0, "magnetic_order": "none"}, "notes_on_the_results": {"notes": ["VASP then ran HSE06 on three of the defect's structures and on the perfect cell, with the atoms held. Those are the states that were stable in r²SCAN or might become so, and the hybrid hasn't tested any other charge. The valence-band top is the perfect cell's highest level, moved by r²SCAN's step from its k-point to the true top, and the gap of 5.8 eV is HSE06's by our DFT code.", "As the Fermi level rises through the gap, the defect's charge goes from +1 to 0. (+1/0) lies 4.73 eV above the valence-band top and 1.05 eV below the conduction-band bottom. No negative state was found to be stable in the gap (but no starting structure put a second electron into the first one's distortion).", "Counting from the valence-band top, the study from r²SCAN's energies, in the same gap, has (+1/0) at 4.63 eV. That study's energy at a charge of 0 isn't plain r²SCAN's, whose self-interaction tends to spread a carrier. The trapped electron's energy is taken from its orbital, as calculated in the same structure without that carrier.", "At a charge of +1, it has 8 O at 2.23 to 2.31 Å, where La had 8 O at 2.51 Å. At a charge of 0, with one unpaired electron and 87% of the atoms' spin on one Nb, it has 8 O at 2.10 to 2.35 Å, where La had 8 O at 2.51 Å.", "With self-interaction taken out, the study in r²SCAN traps an electron 1.14 eV from the conduction-band bottom, at a charge of 0. Methods can differ by half an eV or more on such a carrier, even on one structure.", "Where Zr has a partly filled d or f shell, its levels are less sure, since its structures and spins are r²SCAN's, and a hybrid too can misplace such a shell. At a charge of −1 the extra electrons spread widely from each of the search's usual starting structures that settled in PBEsol, whose conduction band lies too low. So four distorted starting structures were relaxed again at a k-point where that band lies 0.08 eV higher. None gave a settled structure with those electrons localised in the gap. A DX centre isn't ruled out.", "Places off the site weren't searched at a charge of +1, and so small an ion may lie lower at one. Only the nearest neighbours are listed, so longer bonds may be left out."]}, "run_times": {"this_property": ["Our DFT code, r²SCAN single point (12 atoms, 75 k-points): 7 s on 4 vCPUs (AMD EPYC).", "Our DFT code, HSE06 single point with band energies (12 atoms, 32 k-points, bands at 4 k-points): 38 s on 16 vCPUs (AMD EPYC).", "Our DFT code, r²SCAN single point with band energies (12 atoms, 128 k-points, bands at 4 k-points): 9 s on 4 vCPUs (AMD EPYC).", "Our DFT code, r²SCAN DFPT Γ-point phonons, permittivity and Born charges with their ground state (12 atoms, 75 k-points, further k-points of its own for the field's response): 29 s on 16 vCPUs (AMD EPYC).", "pydefect, finite-size charge corrections, 17 runs: 2 to 4 s each on 4 vCPUs (AMD EPYC), summing to 47 s.", "Its runs, timed or not, include those on the perfect crystal, and the semilocal search for the defect's structures."]}}